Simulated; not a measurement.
{"formula": "Eu2YTaO7", "space_group": "Cmcm", "property": "effective masses", "method": {"name": "r²SCAN without spin–orbit coupling or phonons, as the bare bands' conductivity masses, averaged over each edge's carriers at 300 K", "program": "The DFT code and BoltzTraP2 26.3.1"}, "notes": ["A carrier's mass is the harmonic mean over directions.", "The distance to the next band is the least at one k-point, among the states within 0.1 eV of the edge.", "A density-of-states mass is that of one band with both spins which would hold as many carriers.", "Spin–orbit coupling on its heavy atoms can change the masses markedly.", "The moments are held in their order, which a real crystal may have lost at 300 K. Another order, even of nearly the same energy, can halve or double a heavy mass.", "Coordinates of k are in the reciprocal axes of the conventional cell.", "The remaining notes are on the crystal's structure and ground state.", "r²SCAN puts Eu's filled 4f levels too high, which narrows the gap of a compound of divalent Eu or closes it, and its volume can be 5% too small. It also binds trivalent Eu too weakly, by about 0.6 eV for each Eu atom beyond its usual error, in our test against measurement.", "Beside the open 4f shell of trivalent Ce, Eu or Yb, the gap in r²SCAN usually opens at the 4f levels, and was 4 to 8 times too narrow in our tests on five oxides.", "r²SCAN can choose the wrong magnetic order, or give one to a crystal that really has none."], "caution": "Some of these results are doubtful; see the notes after them.", "structure": {"cell": {"a": 7.374, "b": 10.702, "c": 7.581}, "sites": [["Eu", "8g", 0.235, 0.2666, 0.25], ["Y", "4a", 0, 0, 0], ["Ta", "4b", 0, 0.5, 0], ["O", "4c", 0, 0.1348, 0.25], ["O", "4c", 0, 0.4414, 0.25], ["O", "4c", 0, 0.876, 0.25], ["O", "16h", 0.199, 0.3779, 0.5294]], "relaxed_in": "r²SCAN", "starting_structure": "a guess, made by putting other elements into another crystal's structure, and relaxing or resizing it with learned potentials"}, "values": {"electron_mass_mₑ": 11, "electron_masses_by_direction_mₑ": {"along a": 7.8, "along c": 13, "along b": 14}, "electron_density_of_states_mass_mₑ": 7.2, "effective_density_of_conduction_states_at_300_K_per_cm3": 4.8e+20, "conduction_bottom_at": "near k = (0, 0.73, 0)", "distance_to_the_next_conduction_band_of_its_spin_eV": 0.0, "distance_to_the_conduction_bottom_of_the_other_spin_eV": 2.98, "hole_mass_mₑ": 3.9, "hole_masses_by_direction_mₑ": {"along a": 3.3, "along b": 4.2, "along c": 4.4}, "hole_density_of_states_mass_mₑ": 2.4, "effective_density_of_valence_states_at_300_K_per_cm3": 9.3e+19, "valence_top_at": "zone-boundary point k = (0, 1, 0)", "distance_to_the_next_valence_band_of_its_spin_eV": 0.14, "distance_to_the_valence_top_of_the_other_spin_eV": 0.9}, "ground_state": {"method": "r²SCAN", "program": "dft", "energy_above_hull_meV_per_atom": 34, "magnetic_order": "ferromagnetic", "kind_of_order_is_decided_in_this_method": false}, "notes_on_the_results": {"notes": ["The gap of these bands, 0.34 eV, is well under HSE06's, 3.16, so their edges may be other states than the real ones, or have other shapes.", "The remaining notes are on the crystal's structure and ground state.", "Its Eu has a moment of about 6 μB, which marks it as trivalent, or nearly so. The real trivalent ion has no moment in its ground state, since its orbital moment, which is left out here, cancels its spin. r²SCAN also puts its one empty majority-spin 4f level at or just above the Fermi level, which closes any real gap or makes it far too narrow.", "The magnetic order is undecided, since the lowest states are too close to rank with confidence.", "The gap depends on the order: in r²SCAN and on the same k-points, another state, with opposed spins and no net moment, has a gap that is 0.18 eV wider."], "on_the_method": {"known_error": "We have no test on magnets or on bands as narrow as its electrons' and holes', whose masses depend strongly on the functional, and whose real carriers often hop as small polarons."}}, "run_times": {"this_property": ["r²SCAN single point with band energies, 6 runs (22 atoms, 128 k-points, spin-polarised): from 14 s (bands at 42 k-points) to 1.8 min (bands at 320 k-points) on 16 vCPUs, summing to 5.4 min.", "BoltzTraP2, band interpolation and Boltzmann transport (22 atoms, 10 bands, 302 irreducible k-points): 5 s on 4 vCPUs (Intel Xeon).", "Together these used 87 vCPU-minutes."]}}